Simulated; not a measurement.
{"formula": "MnGeO3", "space_group": "Pmma", "property": "orbital make-up of the electronic states", "method": {"name": "r²SCAN+U (U = 1.7 eV on Mn), with Löwdin's projections of the states", "program": "our DFT code", "known_error": "In our tests on eleven compounds of Cr to Ni, VASP's U, which acts on other orbitals than our DFT code's, gave the d states 1 to 9 points more of the valence edge, in one made the lowest empty state another band's, and moved the d states' centre up by up to 0.4 eV and the anion's p down by up to 0.6 in the five where those were compared, while another choice of orbitals often changes a share by 10 to 60% of itself."}, "notes": ["Our DFT code projects the states on free atoms' orbitals, made orthogonal by Löwdin's method, and our own script averages over energy, so counts and shares are approximate.", "A shell's centre is the mean energy of the middle 80% of its filled states, over all its element's atoms, and its marks are the means around their 10% and 90% points. Its count includes its share of the bonds, so a formally empty shell has one too.", "What a shell has below the lowest energy that is counted, as in the 2s bands of N, O and F, is left out, so its count can be short.", "Energies are from the valence-band top, and states are counted down to −12 eV, or −17 for Ge 4s. A shell may have gaps between its marks, so its centre is a mean and needn't be a level. Weight in a distant band can pull a mark far out, and the centre too.", "The U lowers the filled states of the shell that it acts on and raises the empty ones, so these figures depend on its size.", "The shares of the highest filled and the lowest empty state are means over any states that are degenerate with them. Those within 0.3 eV can differ, since a flatter band nearby can outweigh that state.", "The remaining notes are on the crystal's structure and ground state.", "In our tests on oxides of divalent Mn or Ni, the gap in r²SCAN with a U was mostly too narrow, by up to 1.8 eV.", "r²SCAN+U can choose the wrong magnetic order, or give one to a crystal that really has none."], "caution": "Some of these results are doubtful; see the notes after them.", "structure": {"cell": {"a": 7.106, "b": 2.885, "c": 5.019}, "sites": [["Mn", "2e", 0.25, 0, 0.4506], ["Ge", "2b", 0, 0.5, 0], ["O", "2f", 0.25, 0.5, 0.1511], ["O", "4i", 0.0526, 0, 0.7635]], "relaxed_in": "r²SCAN+U (U = 1.7 eV on Mn)", "starting_structure": "a calculated one from the Materials Cloud three-dimensional crystals database, as copied in the data set Massive Atomic Diversity"}, "values": {"filled_shells": {"Mn 3d": {"electrons_per_atom": 5.2, "centre_eV": -2.44, "lower_mark_eV": -4.9, "upper_mark_eV": -0.4}, "Ge 4s": {"electrons_per_atom": 0.6, "centre_eV": -8.55, "lower_mark_eV": -9.8, "upper_mark_eV": -5.9}, "Ge 4p": {"electrons_per_atom": 0.9, "centre_eV": -5.58, "lower_mark_eV": -7.0, "upper_mark_eV": -3.2}, "O 2p": {"electrons_per_atom": 5.1, "centre_eV": -3.79, "lower_mark_eV": -7.1, "upper_mark_eV": -1.2}}, "shares_within_0.3_eV_of_the_valence_band_top_percent": {"O 2p": 49, "Mn 3d": 47, "Ge 4p": 1, "the rest": 3}, "shares_within_0.3_eV_of_the_conduction_band_bottom_percent": {"Ge 4s": 23, "Mn 3d": 10, "O 2p": 9, "Ge 4p": 1, "the rest": 57}, "shares_of_the_highest_filled_state_percent": {"O 2p": 57, "Mn 3d": 40, "the rest": 2}, "shares_of_the_lowest_empty_state_percent": {"Ge 4s": 24, "Mn 3d": 10, "O 2p": 5, "the rest": 61}}, "ground_state": {"method": "r²SCAN+U", "program": "our DFT code", "energy_above_hull_meV_per_atom": 67, "magnetic_order": "antiferromagnetic"}, "notes_on_the_results": {"notes": ["The rest of the states lies in shells that aren't named, such as most elements' outer s, or in no orbital, as between the atoms. At the conduction-band bottom it is so large that the named shells are a poor description. Most metals' empty p shells aren't projected on, so their neighbours' counts and shares take in part of that weight.", "The remaining notes are on the crystal's structure and ground state.", "The crystal's relaxation began in space group Cmcm with 10 atoms in the primitive cell, and didn't keep that symmetry.", "The crystal lies 67 meV per atom above another structure of this formula, one from the Materials Project in space group C2/c."]}, "run_times": {"this_property": ["Our DFT code, r²SCAN+U single point with density of states (20 atoms, 100 k-points, 880-point k-mesh for the density of states, spin-polarised): 2.8 min on 16 vCPUs (Intel Xeon)."]}}